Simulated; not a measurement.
{"formula": "Y6RuO12", "space_group": "R-3", "property": "refractive index and optical absorption", "method": {"name": "r²SCAN by independent particles, moved to HSE06's gap, without excitons, local fields, phonons or spin–orbit coupling", "program": "dft"}, "notes": ["Coordinates of k are in the reciprocal axes of the conventional cell.", "The remaining notes are on the crystal's structure and ground state.", "r²SCAN can choose the wrong magnetic order, or give one to a crystal that really has none."], "caution": "Some of these results are doubtful; see the notes after them.", "values": {"refractive_index_at_589_nm": null, "onset_of_direct_absorption_at_1_per_μm_eV": null}, "structure": {"cell": {"a": 9.736, "c": 9.324}, "sites": [["Y", "18f", 0.0433, 0.2555, 0.6446], ["Ru", "3a", 0, 0, 0], ["O", "18f", 0.0328, 0.2241, 0.401], ["O", "18f", 0.0406, 0.1848, 0.889]], "relaxed_in": "r²SCAN", "starting_structure": "a calculated one from the Alexandria database"}, "ground_state": {"method": "r²SCAN", "program": "dft", "energy_above_hull_meV_per_atom": 14, "magnetic_order": "ferromagnetic", "kind_of_order_is_decided_in_this_method": false}, "notes_on_the_results": {"notes": ["The unshifted direct gap is under 0.15 eV. The dipoles grow as one over that gap, and a shift doesn't shrink them, so the absorption near the edge can be far too high. So none of the figures in these notes is given as a value.", "Optical spectrum by independent particles, in the DFT code with r²SCAN, without excitons, local fields, phonons or spin–orbit coupling. Every transition is moved up by 1.00 eV, which makes the least direct gap 1.13 eV, as in HSE06. The band gap in HSE06 is 1.09 eV, and without phonons nothing is absorbed between the two.", "The transition across r²SCAN's least direct gap, at a point near k = (0.59, −0.13, 0.33), is weak: its Kane energy 2|p|²/m is 0.02 eV, as a mean over polarisations. No transition at that point up to 3.0 eV higher has a mean Kane energy of 1 eV.", "Averaged over polarisations, absorption reaches 1 per μm (10⁴ cm⁻¹) at 1.13 eV, which is 0.03 eV above the band gap of 1.09 eV, and 10 per μm at 1.27 eV. At 589 nm (2.10 eV) it is 11 per μm.", "Up to 8 eV, the mean ε₂ has peaks of 4.1 at 1.3 eV, 2.8 at 2.3 eV and 3.9 at 3.3 eV.", "With the ions held, the mean permittivity is 6.14 in the static limit, for a long-wave index of 2.48 and a birefringence of 0.318. At 589 nm the mean refractive index is 2.48 (2.53 across c and 2.39 along c), with a birefringence of 0.479. That photon's energy lies above the direct gap, so the index there is the real part of a complex one, and can change fast with the wavelength. The mean index doesn't rise from 656 nm to 486, where it is 2.44 and 2.30, so it has no Abbe number.", "Sunlight (AM1.5G) offers 44.3 mA/cm² above the band gap of 1.09 eV, of which a film 500 nm thick on a mirror, with no reflection at its front, absorbs 42.9. With only the radiative loss of a perfect absorber with that gap, the film's efficiency would be 31.7%.", "The shift exceeds the gap that it corrects, so the strength of the absorption near the edge is uncertain. In a magnet one shift for all transitions is crude, and those within an ion's own shell, which colour many such crystals, are missing. Its magnetic order, with its orbitals, has less symmetry than the given structure, and so adds to any difference between polarisations. Domains, or warmth, would average that part out.", "The order of its spins splits polarisations that the given structure makes alike, so the spread of the onsets is unsure, and the birefringence may owe something to that order.", "HSE06 can hold up moments and open a false gap in a compound of a 4d or 5d metal that is really a metal, as many ruthenates and molybdates are.", "The remaining notes are on the crystal's structure and ground state.", "The magnetic order is undecided, since the lowest states are too close to rank with confidence.", "A distortion to a lower symmetry strains the crystal by up to 0.7% and shifts atoms by up to 0.04 Å, which is averaged out in the structure that is given.", "Without a U, the gap in r²SCAN of a compound with moments on an open d shell can be several times too narrow.", "The ground state leaves out spin–orbit coupling, which is strong on Ru, and can change or remove the moments, and with them the order and any gap."], "on_the_method": {"known_error": "Our tests don't cover a spectrum that fails its checks."}}, "run_times": {"this_property": ["HSE06 single point with band energies (19 atoms, 36 k-points, bands at 7 k-points, spin-polarised): 4.0 min on 16 vCPUs (AMD EPYC).", "r²SCAN single point with independent-particle optics, 2 runs (19 atoms, 392 k-points, spin-polarised): 1.9 min (1 k-point for the optics, 58 empty bands) and 47 min (91 empty bands) on 16 vCPUs (AMD EPYC).", "Together these used 14 vCPU-hours."]}}